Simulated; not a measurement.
{"formula": "Li3B7O12", "space_group": "P-1", "property": "Seebeck coefficient against doping and temperature", "of": {"carriers": "electrons"}, "method": {"name": "Boltzmann equation at a constant relaxation time, on HSE06's bands with spin–orbit coupling, as our own script fitted them to its levels and r²SCAN's", "program": "The DFT code and BoltzTraP2 26.3.1", "known_error": "In our only tests with gaps over 1 eV in r²SCAN, on three oxides and TiCoSb, whose gaps reach 2.2 eV, it fell short of all 14 measured coefficients, typically by a third. Our checks add no k-points between the lines that a note describes, so a value can occasionally be off by several times what they show, above all where many bands cross near an edge, as in a supercell."}, "notes": ["Each mass is that of one parabolic band with as many electrons and the same conductivity or Seebeck coefficient.", "The values without an axis are for grains of all orientations side by side. In so low a symmetry the axes are the conductivity's principal ones, which are found anew at each doping and temperature.", "While one sign of carrier conducts, the coefficient depends on how the relaxation time changes with energy, and not on its length. The second set of values has scattering in proportion to the density of states, which in doped crystals missed measurements by more, nearly always falling short, and sometimes had the wrong sign.", "The highest power factor is sought among the dopings of 10¹⁷ to 10²¹ per cm³ that give the coefficient the carriers' own sign, and leave the Fermi level within 0.5 eV of the gap.", "Doping only moves the Fermi level in the static crystal's bands, which is crude at 10²¹ per cm³. Phonon drag and polarons are left out, and whether the crystal can be so doped or so heated isn't calculated.", "The remaining notes are on the crystal's structure and ground state.", "The gap in r²SCAN is typically 20 to 30% too narrow, by our tests."], "structure": {"cell": {"a": 6.492, "b": 7.845, "c": 8.52, "alpha": 91.9, "beta": 104.94, "gamma": 99.4}, "sites": [["Li", "2i", 0.0153, 0.3063, 0.1858], ["Li", "2i", 0.2181, 0.8006, 0.5301], ["Li", "2i", 0.4859, 0.9238, 0.1929], ["B", "2i", 0.0435, 0.7096, 0.1866], ["B", "2i", 0.0935, 0.0362, 0.7021], ["B", "2i", 0.2146, 0.137, 0.9944], ["B", "2i", 0.2494, 0.1322, 0.4632], ["B", "2i", 0.2665, 0.504, 0.7724], ["B", "2i", 0.3862, 0.5735, 0.2122], ["B", "2i", 0.4419, 0.275, 0.2762], ["O", "2i", 0.0358, 0.8293, 0.3176], ["O", "2i", 0.0509, 0.1364, 0.3542], ["O", "2i", 0.0594, 0.2385, 0.9742], ["O", "2i", 0.0643, 0.4676, 0.7921], ["O", "2i", 0.2253, 0.0284, 0.8687], ["O", "2i", 0.2614, 0.056, 0.6074], ["O", "2i", 0.2718, 0.7049, 0.1904], ["O", "2i", 0.3166, 0.4147, 0.2565], ["O", "2i", 0.3275, 0.6587, 0.7129], ["O", "2i", 0.3604, 0.1362, 0.1425], ["O", "2i", 0.4089, 0.3898, 0.8137], ["O", "2i", 0.4401, 0.1988, 0.4305]], "relaxed_in": "r²SCAN", "starting_structure": "a measured one from the Crystallography Open Database"}, "values": {"net_doping_per_cm3": [1e+18, 1e+19, 1e+20, 1e+21], "seebeck_coefficient_microvolt_per_K": {"300 K": [-454, -260, -97, -22], "600 K": [-544, -348, -164, -42], "900 K": [-597, -400, -209, -58]}, "seebeck_coefficient_with_scattering_by_density_of_states_microvolt_per_K": {"300 K": [-408, -216, -65, -4], "600 K": [-494, -298, -119, -13], "900 K": [-544, -347, -158, -21]}, "seebeck_coefficient_by_axis_microvolt_per_K": {"best conducting": {"300 K": [-455, -261, -98, -28], "600 K": [-547, -350, -167, -50], "900 K": [-602, -405, -215, -65]}, "second": {"300 K": [-453, -259, -96, -28], "600 K": [-543, -346, -163, -51], "900 K": [-598, -401, -212, -69]}, "third": {"300 K": [-453, -259, -95, -2], "600 K": [-541, -344, -159, -10], "900 K": [-587, -389, -196, -20]}}, "conductivity_over_relaxation_time_1e18_per_ohm_m_s": {"300 K": [0.038, 0.38, 3.7, 28], "600 K": [0.036, 0.36, 3.5, 27], "900 K": [0.034, 0.34, 3.3, 25]}, "conductivity_over_relaxation_time_by_axis_1e18_per_ohm_m_s": {"best conducting": {"300 K": [0.048, 0.47, 4.6, 40], "600 K": [0.046, 0.46, 4.5, 39], "900 K": [0.044, 0.44, 4.4, 37]}, "second": {"300 K": [0.035, 0.34, 3.3, 26], "600 K": [0.033, 0.33, 3.2, 26], "900 K": [0.031, 0.31, 3.0, 25]}, "third": {"300 K": [0.032, 0.32, 3.0, 17], "600 K": [0.03, 0.3, 2.9, 16], "900 K": [0.028, 0.28, 2.6, 14]}}, "fermi_level_above_the_conduction_band_bottom_eV": {"300 K": [-0.07, -0.01, 0.1, 0.42], "600 K": [-0.2, -0.08, 0.08, 0.41], "900 K": [-0.35, -0.17, 0.04, 0.4]}, "conductivity_mass_in_electron_masses": {"300 K": [0.74, 0.74, 0.77, 1.0], "600 K": [0.78, 0.78, 0.8, 1.1], "900 K": [0.82, 0.82, 0.84, 1.1]}, "seebeck_mass_in_electron_masses": {"300 K": [0.73, 0.74, 0.74, 0.75], "600 K": [0.74, 0.74, 0.75, 0.71], "900 K": [0.74, 0.74, 0.75, 0.66]}, "highest_power_factor_over_relaxation_time_1e10_W_per_m_K2_s": {"300 K": 3.6, "600 K": 9.6, "900 K": 16}, "doping_at_that_power_factor_per_cm3": {"300 K": 6e+19, "600 K": 1e+20, "900 K": 2e+20}, "seebeck_coefficient_at_that_power_factor_microvolt_per_K": {"300 K": -128, "600 K": -140, "900 K": -149}, "gap_of_these_bands_eV": 7.46}, "ground_state": {"method": "r²SCAN", "program": "dft", "energy_above_hull_meV_per_atom": 0, "magnetic_order": "none"}, "notes_on_the_results": {"notes": ["The bands are r²SCAN's, corrected by a fit to HSE06's own levels at 37 k-points. Near the edges the fit misses a point that is left out of it by about 1 meV, on average.", "The bands have a gap of 7.46 eV, against a gap of 6.23 eV in r²SCAN with spin–orbit coupling.", "Within 0.3 eV of their bottom, the conduction bands have minima at Γ (one valley).", "The sums count the calculated bands' states within 1.2 eV of the band edges, with BoltzTraP2's limit on the Fermi function's argument (fd._FD_XMAX) set to 60. For the second set, our script finds the mean squared velocity at each energy in bins of 0.005 meV, on up to eight randomly shifted k-meshes.", "BoltzTraP2 interpolated the bands from 1,380 k-points that symmetry leaves distinct, and misses further points near the edges by about 1 meV. The crystal's lattice planes lie up to 8.2 Å apart, so each k-point near a band edge was put on a line of 16 across the zone, at right angles to those planes. As a check, the sums were repeated with lines of half as many, and with a Fourier series that is smoother from one line to the next, each time with other random shifts. That changes the given tables of Seebeck coefficients and conductivities by 1% or less, with a coefficient's size taken as at least 86 μV/K and at most 500."]}, "run_times": {"this_property": ["r²SCAN+SOC single point with band energies, 22 runs (44 atoms, 24 k-points): from 1.7 min (bands at 7 k-points) to 19 min (bands at 75 k-points) on 16 vCPUs, summing to 3.5 h.", "Gaussian-process model of a hybrid's correction to the bands, 3 runs: 1 to 3 s each on 4 vCPUs (Intel Xeon), summing to 6 s.", "HSE06+SOC single point with band energies, 4 runs (44 atoms, 12 k-points, light settings): from 10 min (bands at 6 k-points) to 39 min (bands at 9 k-points) on 32 vCPUs (AMD EPYC), summing to 93 min.", "BoltzTraP2, band interpolation and Boltzmann transport, 3 runs (44 atoms, 16 bands): from 33 s (692 irreducible k-points) to 37 s (1,380 irreducible k-points) on 4 vCPUs (AMD EPYC), summing to 1.8 min.", "BoltzTraP2, band interpolation and search for valleys (44 atoms, 16 bands, 186 irreducible k-points): 6 s on 4 vCPUs (AMD EPYC).", "Together these used 107 vCPU-hours."]}}